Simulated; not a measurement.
{"formula": "Eu2PdH4", "space_group": "Pnma", "property": "band gap and magnetic moments under pressure", "method": {"name": "r²SCAN, from cells of slightly less and more volume with the shape and atoms relaxed, at 0 K", "program": "dft", "known_error": "In our tests of r²SCAN on nine mostly stiff crystals without moments, the gap's dE/d ln V was on average 1.0 eV from the measured one and its dE/dP 7 meV per GPa, though a soft crystal's error per GPa can be many times that, and those tests say nothing of a magnet's slopes."}, "notes": ["The remaining notes are on the crystal's structure and ground state.", "r²SCAN can make the volume of a compound of divalent Eu 5% too small.", "r²SCAN puts europium's filled 4f states too high, so the real gap may be much wider than r²SCAN's.", "r²SCAN can choose the wrong magnetic order, or give one to a crystal that really has none."], "caution": "Some of these results are doubtful; see the notes after them.", "values": {"gap_slope_with_pressure_meV_per_GPa": -2.8, "gap_slope_with_log_volume_eV": 0.15, "least_direct_gap_slope_with_log_volume_eV": 0.22, "log_moment_slope_with_log_volume": 0.01, "hydrostatic_bulk_modulus_GPa": 54.8}, "structure": {"cell": {"a": 7.444, "b": 5.382, "c": 9.489}, "sites": [["Eu", "4c", 0.0093, 0.25, 0.1692], ["Eu", "4c", 0.3505, 0.25, 0.9092], ["Pd", "4c", 0.2612, 0.25, 0.5853], ["H", "4c", 0.173, 0.25, 0.4071], ["H", "4c", 0.4989, 0.25, 0.6024], ["H", "8d", 0.1758, 0.5257, 0.6571]], "relaxed_in": "r²SCAN", "starting_structure": "a measured one, of the deuterated compound, from the Crystallography Open Database"}, "ground_state": {"method": "r²SCAN", "program": "dft", "energy_above_hull_meV_per_atom": 26, "band_gap_eV": 0.47, "magnetic_order": "ferromagnetic"}, "notes_on_the_results": {"notes": ["With 2% less and more volume (steps of 0.02 in ln V), and the shape and atoms relaxed, in the same magnetic order, the pressure changes by +1.15 and −1.04 GPa, which is a bulk modulus of 54.8 GPa. Each 1% of volume changes a by 0.32%, b by 0.34% and c by 0.34%.", "The r²SCAN gap changes by −2 meV when squeezed and by +4 meV when stretched, so dE/d ln V is 0.15 eV and dE/dP is −2.8 meV per GPa.", "The least direct gap changes by −5 meV when squeezed and by +4 meV when stretched, so its dE/d ln V is 0.22 eV and its dE/dP is −3.9 meV per GPa.", "The integral of the spin density's size, which is 2.04 μB per atom, changes by −0.02% when squeezed and by +0.02% when stretched, so d ln m/d ln V is 0.01. The net moment doesn't change.", "A slope of under 1 eV in the volume is within the method's error, so even its sign is unsure."]}, "run_times": {"this_property": ["r²SCAN relaxation in a fixed cell, 6 runs (28 atoms, 108 k-points, spin-polarised): from 34 s (1 step) to 70 s (4 steps) on 16 vCPUs (AMD EPYC), summing to 5.3 min.", "r²SCAN single point with band energies, 3 runs (28 atoms, 108 k-points, bands at 32 k-points, spin-polarised): 27 to 34 s each on 16 vCPUs (AMD EPYC), summing to 90 s.", "Together these used 1.8 vCPU-hours."]}}